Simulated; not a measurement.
{"fragment": "(CH3)2NNH2", "formula": "C2H8N2", "covered_by": "acac*, 5 in the cell, or 3.1 a nm²", "abbreviations": {"acac": "acetylacetonate, C5H7O2"}, "face": "Ir(111)", "about": "Part of a network of reactions for the thermal atomic layer deposition of Ir on itself. The slab was cut from the crystal at rev-vdW-DF2's lattice (a = 3.859 Å), and is 11.1 Å thick, with its lowest 67% of atoms held. In rev-vdW-DF2's tests of this slab with Cl, CO and an adatom, a finer k-mesh than the energies' moved an energy of adsorption by up to 0.02 eV (1.0%), a wider cell (where the site was the same) by 0.05 eV (2.3%), and more held layers by 0.06 eV (2.9%), where the percentages are of those energies' mean size.", "method": "Plane-wave PAW DFT in our DFT code. rev-vdW-DF2 made the structures and vibrations, from starts that learned potentials proposed, and r²SCAN+rVV10, optB88-vdW and RPBE are single points on those structures. optB88-vdW is close kin to rev-vdW-DF2, so their agreement shows little. RPBE has no dispersion, so it binds large fragments too weakly, to the slab and to each other. A star marks what is adsorbed. Energies are electronic, with no zero-point energy unless they say so. PET-MAD ran with D3 dispersion. The slab is Ir150, with its lowest 100 atoms held, in a cell of 1.61 nm² by 32.5 Å, with a dipole correction. Its k-mesh is 2×2 shifted for structures and 3×3 shifted for energies, which are extrapolated from a Gaussian smearing of 0.2 eV. Each energy had a search for lower electronic states. rev-vdW-DF2's also tested for a magnet, and the other methods have spin only where it found one. In a bond or a structure the slab's atoms are marked (s) and the layer's (l), and z is from the slab's highest atom under the layer alone. Atoms count as bonded within 1.22 times the sum of their covalent radii plus 0.1 Å, and hollows of different stacking aren't told apart. Wavenumbers are with the slab held still, so by the reduced mass the stretch of a bond to one of its atoms is too low, by up to about half where that atom is much the lighter. The layer is held still too, so the stretch of a heavy atom's bond to one of its light atoms can be several times too low. The layer's copies are spectators, and whatever the equation names is added to them. Every structure has that same count, which stay whole on the slab but are arranged anew, and its energy is taken against the layer alone, as its own search arranged it, which needn't be the lowest way. What is added can squeeze the spectators into the rest of a small cell, which can cost more than on a wide face at this coverage. Only a metal atom that is added, bare or in a complex, may bond to spectators, and not if one of its ligands is their like. Any other bond to one counts as another species, and so as another step. Whether such a layer would form, or last at a process's temperature, isn't tested here.", "the_layer_alone_in_rev-vdW-DF2": {"copies_by_their_bonds": {"C to 1 Ir; O to 1 Ir (×2)": 3, "C to 1 Ir (×2); O to 1 Ir (×2)": 2}}, "known_errors": ["Against 9 binding energies of H, O and small molecules on Ru, Rh and Ir, derived from measurements, the mean absolute error was 0.33 eV (29% of the mean size) in rev-vdW-DF2, 0.49 (43%) in r²SCAN+rVV10, 0.33 (29%) in optB88-vdW and 0.29 (25%) in RPBE. In rev-vdW-DF2, all of them were too strong. RPBE's error is mostly that of NH₃ and two alkanes, which it binds too weakly or not at all. In rev-vdW-DF2, 7 differences between them of over 0.2 eV (0.61 on average) were 25% off, and 100% had the right sign. So rev-vdW-DF2 missed our pass mark (0.2 eV and 25%, with differences under 50% off and 85% right in sign). Trends between faces are barely tested. No measured case had a halogen, a precursor or a large ligand, or was on Mo or a compound.", "That check is of clean faces. Among spectators only two values were checked, water's binding among O on Ru and CO's barrier to burning among O on Rh (with 0.44 of a layer, against the measured 0.5), and the mean absolute error was 0.18 eV (20% of the mean size) in rev-vdW-DF2, 0.33 (37%) in r²SCAN+rVV10, 0.18 (21%) in optB88-vdW and 0.27 (30%) in RPBE. These are too few for a pass.", "A lower arrangement may exist. A fragment that is no step's reactant has seldom had such a start.", "Of 161 random states and tops on covered faces, a search twice as long from another seed found one lower by over 0.1 eV for 29 (18%), by 1.12 eV at most, and only a higher one for 25. It found one for 1 of the 2 that had none.", "In 14 random cases with no spin in the narrower cells, VASP's r²SCAN+rVV10 gave the saddles' heights over their two ends within 0.008 eV of this program's on average (1.0% of their mean size), and 0.04 eV at worst."], "search": "The learned potential PET-MAD relaxed 73 starts, and then 32 changes to the lowest. Some were set aside, as two spectators came within bonding distance (4 starts). Another learned potential relaxed the lowest again. DFT relaxed 4 of the proposed structures.", "reaction": "(CH3)2NNH2(g) → (CH3)2NNH2*", "its_energy_eV": {"covered": {"rev-vdW-DF2": -0.44, "r²SCAN+rVV10": -0.52, "optB88-vdW": -0.56, "RPBE": 0.22, "range": "0.78 eV, 179% of their mean size (0.12 eV without RPBE)", "signs": "differ, but only by RPBE's"}, "clean": {"rev-vdW-DF2": -1.85, "r²SCAN+rVV10": -2.19, "optB88-vdW": -1.83, "RPBE": -0.47}}, "rise_from_the_clean_face_eV": {"rev-vdW-DF2": 1.41, "r²SCAN+rVV10": 1.67, "optB88-vdW": 1.27, "RPBE": 0.69, "range": "0.98 eV, 78% of their mean size (0.40 eV without RPBE)", "signs": "agree"}, "in_rev-vdW-DF2": {"bonded": "it lies clear of the slab", "bonded_on_the_clean_face": "N to 1 Ir (×2)", "bonds_to_the_slab_Å": "none, and the nearest contact is 4.37 Å", "own_bonds_Å": {"C1–N5": 1.45, "N5–C6": 1.46, "N5–N10": 1.43}, "bader_charge_e": 0.01, "bader_charges_e": {"C1": 0.35, "N5": -0.64, "C6": 0.33, "N10": -0.67}, "work_function_eV": {"the_layer_alone": 3.24, "with_it": 3.16}, "wavenumbers_cm-1": "46 55 61 75 85 101 267 293 364 407 428 479 807 943 1004 1055 1079 1127 1201 1239 1308 1384 1409 1425 1433 1439 1453 1609 2800 2813 2973 2982 3021 3034 3161 3361", "to_the_nearest_spectators_Å": ["H12–O(l) 2.35", "N10–H(l) 2.46", "N10–H(l) 2.90"], "structure_Å": "C1 0.00 0.00 7.25; H2 -0.06 -1.08 7.06; H3 0.84 0.21 7.93; H4 -0.94 0.32 7.75; N5 0.21 0.70 5.99; C6 0.33 2.14 6.18; H7 0.52 2.62 5.21; H8 -0.59 2.57 6.62; H9 1.18 2.35 6.85; N10 -0.85 0.36 5.10; H11 -1.71 0.88 5.37; H12 -0.59 0.68 4.16; O(l) -0.78 1.66 2.03; H(l) 0.53 -1.59 4.47; H(l) -1.66 -2.33 4.38"}, "notes": ["Some of the clean face's values are from a cell of another width.", "(CH3)2NNH2* is bound differently on the clean face (N to 1 Ir (×2)), so the two faces' values are of unlike states."], "run_times": ["a search for a fragment's layers with the learned potential PET-MAD (276 atoms): 7,503 s on 16 vCPUs (AMD EPYC).", "anneals by molecular dynamics, and relaxations with a learned potential, and not DFT (220 atoms): 168 s on one shared H100.", "relaxations with a learned potential, and not DFT, 2 runs (220 to 232 atoms): 3 to 5 s each on one shared H100.", "rev-vdW-DF2 relaxation of a slab in our DFT code, 9 runs (220 to 232 atoms): 433 to 1,785 s each on 16 vCPUs (AMD EPYC, Intel Xeon).", "a run of our DFT code that needed more memory, 3 runs (220 to 232 atoms): 724 to 1,165 s each on 32 vCPUs (AMD EPYC, Intel Xeon).", "rev-vdW-DF2 single point on a slab in our DFT code, with a search for lower electronic states, 3 runs (220 to 232 atoms): 594 to 925 s each on 60 vCPUs (AMD EPYC, Intel Xeon).", "a search for a fragment's poses with the learned potential PET-MAD (162 atoms): 706 s on 16 vCPUs (Intel Xeon).", "a search for a fragment's poses among spectators with the learned potential PET-MAD (232 atoms): 1,907 s on 16 vCPUs (Intel Xeon).", "r²SCAN+rVV10 single point on a slab in our DFT code, with a search for lower electronic states, 2 runs (220 to 232 atoms): 615 to 680 s each on 32 vCPUs (AMD EPYC, Intel Xeon).", "optB88-vdW single point on a slab in our DFT code, with a search for lower electronic states, 2 runs (220 to 232 atoms): 138 to 180 s each on 32 vCPUs (AMD EPYC).", "RPBE single point on a slab in our DFT code, with a search for lower electronic states, 2 runs (220 to 232 atoms): 125 to 177 s each on 32 vCPUs (AMD EPYC).", "rev-vdW-DF2 single point on a slab in our DFT code, with a search for lower electronic states (220 atoms): 237 s on 16 vCPUs (Intel Xeon).", "rev-vdW-DF2 force constants of an adsorbate by finite differences in our DFT code, 2 runs (232 atoms): 2,121 to 6,302 s each on 16 vCPUs (AMD EPYC, Intel Xeon)."]}